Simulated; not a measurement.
{"formula": "Ca2Ga3Si", "space_group": "Pmm2", "property": "Bader charges", "method": {"name": "r²SCAN, with Bader's analysis of the density", "program": "our DFT code", "known_error": "In our tests on over 100 crystals, our DFT code's and VASP's mean charges of an element differed by 0.01 e in the median, and by about 0.3 e at most, in perchlorates, where our DFT code's match a calculation with all the electrons."}, "notes": ["Sites are numbered by element in the order of the structure's list, and are given only where an element's atoms differ by 0.05 e or more.", "A Bader charge is not an oxidation state: in a salt it's usually smaller, and in an alloy it also counts how the atoms share the space.", "Our own script averages the atoms' charges, and gives any maximum of the density on a bond between two like atoms of a non-metal or metalloid to those atoms.", "Electrons between the atoms, as in an electride, count as an atom's unless the density has a maximum there."], "structure": {"cell": {"a": 4.17, "b": 4.427, "c": 7.211}, "sites": [["Ca", "1a", 0, 0, 0], ["Ca", "1c", 0.5, 0, 0.4946], ["Ga", "1b", 0, 0.5, 0.3318], ["Ga", "1b", 0, 0.5, 0.6665], ["Ga", "1d", 0.5, 0.5, 0.8302], ["Si", "1d", 0.5, 0.5, 0.1612]], "relaxed_in": "r²SCAN", "starting_structure": "a calculated one from the Alexandria database"}, "values": {"mean_charges_e": {"Ca": 1.4, "Ga": -0.62, "Si": -0.93}, "charges_of_unlike_sites_e": {"Ga1": -0.58, "Ga2": -0.68, "Ga3": -0.61}, "mean_basin_volumes_Å3": {"Ca": 14.9, "Ga": 25.2, "Si": 27.8}}, "ground_state": {"method": "r²SCAN", "program": "our DFT code", "energy_above_hull_meV_per_atom": 1, "magnetic_order": "none"}, "run_times": {"this_property": ["Our DFT code, r²SCAN single point with Bader charges (6 atoms, 640 k-points): 36 s on 4 vCPUs (AMD EPYC)."]}}